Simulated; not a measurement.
{"formula": "Tl2MgBrCl3", "space_group": "Immm", "property": "band gap", "method": {"name": "HSE06, without phonons or spin–orbit coupling, but for the values that name the coupling", "program": "dft", "known_error": "In our tests on ten halides of Tl or Pb, HSE06 without spin–orbit coupling missed the measured gap by 0.3 eV on average, either way."}, "notes": ["HSE06's band edges were sought on its k-mesh, at points where the ground state's bands lie at or near their edges, and where its own levels pointed to a narrower gap. So a place that symmetry doesn't fix is usually taken from those bands, and is only rough.", "The change that spin–orbit coupling makes to the gap is from HSE06 made self-consistent with it.", "In our tests on five halides of Tl or Pb, HSE06's gap with the coupling was 0.4 to 1.0 eV narrower than the measured one.", "Coordinates of k are in the reciprocal axes of the conventional cell."], "structure": {"cell": {"a": 4.898, "b": 5.207, "c": 15.758}, "sites": [["Tl", "4i", 0, 0, 0.3545], ["Mg", "2a", 0, 0, 0], ["Br", "2d", 0.5, 0, 0.5], ["Cl", "2b", 0, 0.5, 0.5], ["Cl", "4i", 0, 0, 0.1581]], "relaxed_in": "r²SCAN+rVV10", "starting_structure": "a calculated one from the Alexandria database"}, "values": {"band_gap_eV": 4.34, "gap_type": "indirect", "valence_top_at": "zone-boundary point k = (0, 0, 1)", "conduction_bottom_at": "zone-boundary point k = (0.5, 0, 0.5)", "least_direct_gap_eV": 4.67, "least_direct_gap_at": "near k = (0.5, 0, 0)", "band_gap_with_spin_orbit_eV": 4.06, "least_direct_gap_with_spin_orbit_eV": 4.39}, "ground_state": {"method": "r²SCAN+rVV10", "program": "dft", "energy_above_hull_meV_per_atom": 73, "band_gap_eV": 3.76, "band_gap_with_spin_orbit_eV": 3.47, "magnetic_order": "none"}, "run_times": {"this_property": ["HSE06 single point with band energies, 2 runs (7 atoms, 32 k-points): 11 s (bands at 1 k-point) and 12 s (bands at 4 k-points) on 16 vCPUs (Intel Xeon).", "HSE06+SOC single point with band energies (7 atoms, 32 k-points, bands at 1 k-point): 18 s on 16 vCPUs (AMD EPYC).", "Together these used 11 vCPU-minutes."]}}